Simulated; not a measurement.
{"formula": "Na3MnCr3O8", "space_group": "R-3m", "property": "altermagnetism and spin splitting", "method": {"name": "r²SCAN+U (U = 1.7 eV on Mn and 1 eV on Cr)", "program": "dft", "known_error": "Its classing of a given order agreed with a second analysis for all 137 antiferromagnets in our tests, so it is as sure as the calculated order and structure."}, "notes": ["These values belong to the calculated collinear order, which may well not be the real one, and another order would have others.", "The remaining notes are on the crystal's structure and ground state.", "A non-collinear magnetic order, of which none was calculated, may be lower.", "In our tests on oxides, the gap in r²SCAN with a U missed measured ones by 0.5 eV on average, and was about as often too wide as too narrow.", "r²SCAN+U can choose the wrong magnetic order, or give one to a crystal that really has none."], "caution": "The crystal's structure or ground state is in some doubt; see the notes after the results.", "structure": {"cell": {"a": 5.874, "c": 16.153}, "sites": [["Na", "9d", 0.5, 0, 0.5], ["Mn", "3a", 0, 0, 0], ["Cr", "9e", 0.5, 0, 0], ["O", "6c", 0, 0, 0.2677], ["O", "18h", 0.1601, 0.8399, 0.063]], "relaxed_in": "r²SCAN+U (U = 1.7 eV on Mn and 1 eV on Cr)", "starting_structure": "a calculated one, made by putting other elements into a structure from the Materials Project or the Crystallography Open Database and relaxing it with the learned potential PET-OMat"}, "values": {"is_altermagnet": false, "largest_spin_moment_within_a_sphere_μB": 2.71}, "ground_state": {"method": "r²SCAN+U", "program": "dft", "energy_above_hull_meV_per_atom": 0, "magnetic_order": "antiferromagnetic"}, "notes_on_the_results": {"notes": ["In the calculated order, spins are opposed in 2/3 of the Cr–Cr pairs at 2.94 Å and in 1/3 of the Cr–Mn pairs at 2.94 Å. The real crystal's pattern can be another.", "It isn't an altermagnet, since a translation takes one spin's atoms to the other's, which makes the two spins' bands the same at every k-point. None of the orders that were searched is one.", "The remaining notes are on the crystal's structure and ground state.", "In its magnetic order, a distortion shifts atoms by up to 0.02 Å, which is averaged out in the structure that is given."]}}